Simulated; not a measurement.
{"formula": "Sr3Pd3Zn", "space_group": "C2/m", "property": "electric field gradients and quadrupole couplings", "method": {"name": "r²SCAN", "program": "our DFT code", "known_error": "In our tests on 74 crystals, 83 quadrupole couplings of various elements lay typically 10% from the measured ones, and within 25% four times in five, though small ones can be far off."}, "notes": ["The gradients are for atoms at rest. Vzz is the tensor's principal value of largest size. A coupling is the size of eQVzz/h, for the isotope's tabulated quadrupole moment Q (Stone, IAEA, INDC(NDS)-0833, 2021). A site's number counts its element's sites in the structure's order."], "caution": "Some of these results are doubtful; see the notes after them.", "values": {"sites": {"Sr1": {"Vzz_1e21_V_per_m2": 4.64, "asymmetry": 0.73, "isotope": "87Sr", "quadrupole_coupling_size_MHz": 34.2, "highest_NQR_line_MHz": 5.45}, "Sr2": {"Vzz_1e21_V_per_m2": -2.31, "asymmetry": 0.55, "isotope": "87Sr", "quadrupole_coupling_size_MHz": 17.1, "highest_NQR_line_MHz": 2.77}, "Sr3": {"Vzz_1e21_V_per_m2": 1.61, "asymmetry": 0.02, "isotope": "87Sr", "quadrupole_coupling_size_MHz": 11.9, "highest_NQR_line_MHz": 1.98}, "Pd1": {"Vzz_1e21_V_per_m2": -6.12, "asymmetry": 0.96, "isotope": "105Pd", "quadrupole_coupling_size_MHz": 97.6, "highest_NQR_line_MHz": 26.0}, "Pd2": {"Vzz_1e21_V_per_m2": 7.64, "asymmetry": 0.42, "isotope": "105Pd", "quadrupole_coupling_size_MHz": 122, "highest_NQR_line_MHz": 35.4}, "Pd3": {"Vzz_1e21_V_per_m2": 7.35, "asymmetry": 0.58, "isotope": "105Pd", "quadrupole_coupling_size_MHz": 117, "highest_NQR_line_MHz": 33.3}, "Zn": {"Vzz_1e21_V_per_m2": 2.59, "asymmetry": 0.1, "Vzz_axis": "towards a neighbouring Pd", "isotope": "67Zn", "quadrupole_coupling_size_MHz": 7.63, "highest_NQR_line_MHz": 2.28}}}, "structure": {"cell": {"a": 11.416, "b": 4.38, "c": 15.181, "beta": 111.14}, "sites": [["Sr", "4i", 0.0269, 0, 0.3839], ["Sr", "4i", 0.1016, 0, 0.9229], ["Sr", "4i", 0.2446, 0, 0.2322], ["Pd", "4i", 0.365, 0, 0.4585], ["Pd", "4i", 0.3917, 0, 0.9206], ["Pd", "4i", 0.4467, 0, 0.7571], ["Zn", "4i", 0.2596, 0, 0.5917]], "relaxed_in": "r²SCAN", "starting_structure": "a calculated one from the Alexandria database"}, "ground_state": {"method": "r²SCAN", "program": "our DFT code", "energy_above_hull_meV_per_atom": 15, "magnetic_order": "none"}, "notes_on_the_results": {"notes": ["The gradient at Pd1, Pd2 and Pd3 is what is left of large parts that cancel. In our repeats of gradients over 0.3 × 10²¹ V/m² that passed our other checks, our DFT code's and VASP's sizes differed by over a quarter at 3 of 36 sites of Pd and 12 of 55 of Pt.", "At Sr1, Sr2, Sr3, Pd1, Pd2 and Pd3, a coarser mesh of k-points may change the gradient by up to a quarter, or by 0.04 × 10²¹ V/m² where it is small.", "Where the asymmetry is near 1, Vzz's sign and axis say little.", "The remaining notes are on the crystal's structure and ground state.", "The crystal lies 15 meV per atom above another structure of this formula, one built by analogy with a form of Sr₃Pd₃Ag, in space group Cmcm."]}, "run_times": {"this_property": ["Our DFT code, r²SCAN single point with electric field gradients, 2 runs (14 atoms): 27 s (288 k-points) and 86 s (720 k-points) on 16 vCPUs (Intel Xeon)."]}}